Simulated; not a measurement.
{"material": "amorphous SiO₂/largely crystalline HfO₂ with an oxide layer of 75% Mg and 25% Ba", "family": "dipole layers between amorphous silica and largely crystalline hafnia", "design": {"dopant": "Mg", "codopant": "Ba", "share": 25}, "added_cations_1e14_per_cm2": {"Ba": 1.81, "Mg": 5.44}, "method": "Learned potentials made this structure. NEP89 quenched the two films, and PET-MAD relaxed them, and then, with every mass set to 25 u, melted the middle of the stack at 5000 K, held it at 3200 K for 4.5 ps, cooled it to 1400 K in 9 ps and then to 100 K, and relaxed it. r²SCAN at 500 eV (PAW, Γ point, dipole correction) then relaxed it for up to 12 steps, towards 0.12 eV/Å. Atoms tagged 0 stayed where the potentials put them, and those tagged 2 moved as one body. The undoped stacks' and crystalline oxides' values were calculated beforehand in the DFT code, with the same PAW files. A threshold shift is the vacuum step of a blank, which is the same stack with a layer of HfO₂, less this stack's.", "check_against_measurements": "This method missed its check: for six elements, differences between mean shifts were 0.32 V off, where 0.25 was allowed and predicting no change gives 0.44. That supports a large change's direction, and not its size. The other quantities are unchecked. No measured shift was compared for Ba.", "limits": "There is no silicon channel, gate metal or fixed charge, and the layer was put at the interface by hand. The potentials have no explicit long-range electrostatics. PET-MAD's energies favour large dipoles more than r²SCAN's do, so it probably exaggerates differences between layers. The slab's free faces can set its gap. The melt's height is fixed by an assumed volume for each oxide, which the added thickness mostly repeats.", "note": "This is one small glass. Its step scatters from glass to glass by 0.6 to 1.2 V, depending on the layer, so only the mean of many is a prediction. A state's shares are as the DFT code divides it among the atoms, and another division would give other shares.", "zero_of_the_shifts": "The blank only adds HfO₂ to HfO₂, which should shift nothing, yet its vacuum step lies 0.26 ± 0.05 V from that of the stack with no layer, for an unknown cause. So the zero of these shifts is unsure by about that much, and those from the blank were mostly more negative than the measured ones.", "threshold_shift_of_all_cells_V": {"mean": -0.705, "standard_error": 0.079, "cells": 128, "mean_from_the_stack_with_no_layer": -0.441}, "r2SCAN": {"vacuum_step_hafnia_less_silica_eV": 0.35, "slab_gap_eV": 3.851, "highest_filled_state_shares": {"O": 0.95, "Si": 0.02, "Hf": 0.02, "Mg": 0.01, "Ba": 0.0}, "lowest_empty_state_shares": {"O": 0.68, "Si": 0.23, "Hf": 0.01, "Mg": 0.07, "Ba": 0.02}, "threshold_shift_V": -2.04, "largest_force_left_eV_per_angstrom": 0.11, "dopants": {"Ba": {"effective_coordination_number": 6.91, "oxygen_bond_angstrom": 2.774, "share_of_its_oxygens_on_Si": 0.88, "share_of_its_oxygens_on_Hf": 0.31}, "Mg": {"effective_coordination_number": 3.86, "oxygen_bond_angstrom": 1.98, "share_of_its_oxygens_on_Si": 0.56, "share_of_its_oxygens_on_Hf": 0.5}}, "Si_O_Si_bridges": 40, "oxygens_on_one_Si": 16, "O_O_bonds": 0}, "structure_from_the_learned_potentials": {"cell_angstrom": [10.5, 10.5, 28.0], "elements": "O O O O O O O O O Si O O Si Si O Si Si Si O O O O O O O Si O O O O O Si O O O O O O O O O O Si Si Si O Si O O O Si O O O Si Si O O Si Si Si O Si O Si Si O O Si O Si Si O Hf O O O O O O O Hf Hf O O O Hf Hf O Hf O O O Hf Hf O Hf O O O Hf O O O O O O Hf O O O O Hf O O Hf O Hf Hf O O O O Hf O Hf O O O O O Hf O Hf Hf O Hf Hf O Hf O Hf O O Mg Ba Mg O O O O Mg Mg Mg Ba O O Mg O O", "tags": "1001000100101011101011011101100011011110001100100000001011101111101100002221211212211121211222111111121212112122211111221221121112222212212221221111111111111111", "positions_angstrom": [[2.736, 2.686, 9.996], [7.977, 2.748, 6.713], [0.426, 9.484, 7.295], [0.544, 8.345, 14.579], [2.584, 2.646, 5.585], [4.185, 0.449, 6.046], [9.515, 9.741, 5.108], [1.595, 5.738, 9.744], [2.039, 4.202, 7.611], [7.746, 1.691, 7.908], [0.794, 2.38, 15.303], [6.371, 1.012, 7.451], [2.843, 1.146, 9.308], [0.568, 9.525, 5.668], [5.418, 1.076, 14.254], [5.384, 5.247, 9.551], [1.444, 5.743, 11.401], [9.56, 9.828, 8.083], [6.688, 10.02, 9.876], [1.297, 8.131, 5.171], [8.547, 6.195, 9.937], [4.398, 0.767, 9.399], [8.597, 4.931, 5.471], [7.84, 8.328, 11.398], [7.626, 2.208, 9.442], [3.564, 3.462, 11.187], [0.085, 3.268, 6.083], [7.835, 5.993, 12.468], [6.03, 6.458, 10.444], [8.351, 9.051, 7.327], [9.152, 0.88, 7.913], [5.559, 10.349, 6.704], [3.812, 2.385, 12.433], [0.117, 5.029, 11.909], [2.138, 6.81, 7.347], [1.973, 0.27, 10.362], [9.414, 9.445, 9.641], [6.229, 1.928, 11.826], [2.674, 4.683, 11.813], [9.245, 4.48, 8.055], [2.243, 1.184, 7.737], [7.773, 6.522, 7.422], [7.531, 6.744, 11.123], [1.79, 8.074, 13.622], [9.147, 3.828, 6.547], [1.614, 5.299, 5.288], [5.381, 2.205, 13.174], [8.038, 7.598, 5.086], [1.598, 0.23, 5.335], [6.657, 4.666, 8.682], [1.607, 3.85, 6.093], [4.051, 5.562, 8.605], [10.165, 6.702, 6.451], [6.602, 9.758, 5.564], [7.651, 2.069, 11.104], [1.216, 6.734, 6.012], [0.797, 2.075, 12.707], [5.09, 5.516, 15.671], [5.124, 9.77, 9.489], [2.69, 1.112, 6.168], [6.215, 4.484, 15.13], [1.596, 7.27, 11.956], [8.091, 9.708, 10.608], [4.266, 8.795, 10.364], [10.378, 1.842, 14.064], [8.066, 5.465, 8.603], [4.91, 4.072, 10.576], [8.449, 0.622, 11.355], [8.619, 6.443, 6.049], [5.19, 9.317, 7.936], [2.451, 5.576, 8.359], [8.099, 9.102, 5.715], [5.573, 3.848, 21.097], [4.103, 7.349, 22.484], [2.808, 2.102, 22.86], [1.503, 2.135, 19.223], [5.25, 9.098, 22.91], [7.011, 5.411, 19.192], [10.103, 0.286, 14.304], [8.102, 3.85, 20.907], [8.04, 9.124, 15.24], [6.69, 5.598, 21.388], [1.439, 2.102, 21.385], [1.085, 0.292, 17.168], [1.543, 3.98, 17.183], [9.06, 2.794, 14.016], [1.44, 9.1, 21.382], [0.084, 5.657, 16.758], [0.001, 2.098, 22.911], [2.355, 0.267, 18.667], [9.63, 5.768, 18.809], [2.808, 9.103, 22.857], [2.806, 5.605, 22.858], [4.103, 0.349, 22.487], [8.521, 4.047, 18.879], [1.7, 6.874, 17.005], [2.744, 3.752, 18.751], [3.8, 9.392, 18.484], [9.38, 7.254, 16.667], [8.473, 3.352, 11.561], [5.538, 8.845, 17.714], [2.853, 7.35, 20.9], [9.358, 2.114, 18.973], [5.248, 5.598, 22.91], [10.471, 5.279, 14.765], [8.057, 5.602, 22.864], [5.211, 8.79, 15.764], [5.533, 2.256, 17.667], [0.323, 3.851, 21.098], [6.93, 9.1, 19.261], [0.324, 7.351, 21.097], [0.001, 9.1, 22.91], [9.354, 7.35, 22.49], [9.255, 9.266, 18.212], [6.809, 2.228, 19.176], [9.099, 4.666, 13.386], [9.409, 3.897, 17.076], [9.86, 9.538, 15.857], [4.102, 3.848, 22.488], [8.103, 0.35, 20.905], [1.445, 9.016, 19.31], [8.059, 2.102, 22.865], [8.104, 7.349, 20.906], [0.142, 2.174, 17.245], [1.998, 5.574, 19.328], [6.69, 2.101, 21.39], [4.615, 4.06, 18.235], [3.654, 1.715, 17.918], [6.433, 3.386, 16.313], [2.853, 0.351, 20.901], [5.575, 0.351, 21.098], [9.356, 0.349, 22.488], [0.324, 0.35, 21.094], [1.438, 5.602, 21.384], [2.569, 7.431, 18.686], [5.25, 2.099, 22.914], [6.691, 9.1, 21.387], [8.184, 0.443, 18.564], [5.577, 7.349, 21.097], [9.353, 3.85, 22.491], [8.059, 9.103, 22.863], [8.439, 7.471, 18.637], [2.85, 3.851, 20.903], [0.0, 5.601, 22.912], [5.654, 5.647, 17.751], [0.017, 2.883, 10.222], [2.529, 8.873, 11.029], [6.376, 0.336, 17.281], [9.074, 0.887, 16.764], [4.342, 7.074, 17.802], [2.847, 7.036, 14.23], [7.734, 7.212, 15.54], [6.432, 10.24, 15.209], [4.046, 7.214, 15.701], [2.488, 4.269, 14.642], [2.346, 9.442, 12.904], [7.605, 5.284, 14.876], [2.14, 0.774, 12.41], [6.899, 7.255, 17.355], [5.621, 3.704, 13.795]]}, "structure_after_r2SCAN": {"cell_angstrom": [10.5, 10.5, 28.0], "elements": "O O O O O O O O O Si O O Si Si O Si Si Si O O O O O O O Si O O O O O Si O O O O O O O O O O Si Si Si O Si O O O Si O O O Si Si O O Si Si Si O Si O Si Si O O Si O Si Si O Hf O O O O O O O Hf Hf O O O Hf Hf O Hf O O O Hf Hf O Hf O O O Hf O O O O O O Hf O O O O Hf O O Hf O Hf Hf O O O O Hf O Hf O O O O O Hf O Hf Hf O Hf Hf O Hf O Hf O O Mg Ba Mg O O O O Mg Mg Mg Ba O O Mg O O", "tags": "1001000100101011101011011101100011011110001100100000001011101111101100002221211212211121211222111111121212112122211111221221121112222212212221221111111111111111", "positions_angstrom": [[2.682, 2.64, 9.919], [7.977, 2.748, 6.713], [0.426, 9.484, 7.295], [0.453, 8.123, 14.406], [2.584, 2.646, 5.585], [4.185, 0.449, 6.046], [9.515, 9.741, 5.108], [1.546, 5.702, 9.689], [2.039, 4.202, 7.611], [7.746, 1.691, 7.908], [0.687, 2.076, 15.086], [6.371, 1.012, 7.451], [2.842, 1.097, 9.292], [0.568, 9.525, 5.668], [5.252, 0.835, 14.055], [5.376, 5.215, 9.562], [1.362, 5.636, 11.329], [9.56, 9.828, 8.083], [6.719, 10.02, 9.822], [1.297, 8.131, 5.171], [8.526, 6.211, 9.933], [4.405, 0.758, 9.383], [8.597, 4.931, 5.471], [7.807, 8.332, 11.378], [7.592, 2.212, 9.41], [3.508, 3.394, 11.113], [0.085, 3.268, 6.083], [7.872, 6.033, 12.496], [6.014, 6.399, 10.491], [8.351, 9.051, 7.327], [9.152, 0.88, 7.913], [5.559, 10.349, 6.704], [3.716, 2.249, 12.302], [0.051, 4.875, 11.789], [2.138, 6.81, 7.347], [1.985, 0.17, 10.301], [9.43, 9.432, 9.635], [6.133, 1.729, 11.671], [2.62, 4.606, 11.737], [9.245, 4.48, 8.055], [2.243, 1.184, 7.737], [7.773, 6.522, 7.422], [7.521, 6.738, 11.138], [1.714, 7.891, 13.472], [9.147, 3.828, 6.547], [1.614, 5.299, 5.288], [5.27, 1.992, 13.009], [8.038, 7.598, 5.086], [1.598, 0.23, 5.335], [6.657, 4.666, 8.682], [1.607, 3.85, 6.093], [4.051, 5.562, 8.605], [10.165, 6.702, 6.451], [6.602, 9.758, 5.564], [7.575, 2.027, 11.054], [1.216, 6.734, 6.012], [0.679, 1.886, 12.512], [4.977, 5.216, 15.444], [5.145, 9.77, 9.488], [2.69, 1.112, 6.168], [6.126, 4.2, 14.948], [1.483, 7.18, 11.824], [8.099, 9.698, 10.594], [4.318, 8.791, 10.386], [10.242, 1.594, 13.855], [8.066, 5.465, 8.603], [4.871, 4.0, 10.528], [8.459, 0.634, 11.3], [8.619, 6.443, 6.049], [5.19, 9.317, 7.936], [2.451, 5.576, 8.359], [8.099, 9.102, 5.715], [5.4, 3.515, 20.814], [3.931, 7.016, 22.201], [2.635, 1.769, 22.576], [1.319, 1.806, 18.928], [5.077, 8.766, 22.627], [6.837, 5.094, 18.919], [9.969, 0.032, 14.04], [7.93, 3.517, 20.624], [7.916, 8.871, 14.982], [6.517, 5.266, 21.105], [1.266, 1.769, 21.102], [0.91, -0.031, 16.886], [1.387, 3.667, 16.948], [8.941, 2.561, 13.815], [1.268, 8.768, 21.099], [-0.058, 5.373, 16.61], [-0.171, 1.766, 22.628], [2.176, -0.07, 18.395], [9.445, 5.457, 18.564], [2.636, 8.77, 22.574], [2.634, 5.272, 22.575], [3.931, 0.016, 22.204], [8.333, 3.722, 18.609], [1.596, 6.538, 16.738], [2.592, 3.421, 18.497], [3.626, 9.083, 18.166], [9.251, 6.976, 16.431], [8.315, 3.365, 11.482], [5.389, 8.551, 17.441], [2.681, 7.018, 20.617], [9.188, 1.802, 18.727], [5.076, 5.265, 22.627], [10.404, 5.006, 14.609], [7.885, 5.268, 22.581], [5.103, 8.494, 15.488], [5.358, 1.94, 17.411], [0.15, 3.518, 20.815], [6.769, 8.783, 18.98], [0.152, 7.018, 20.814], [-0.171, 8.767, 22.627], [9.182, 7.017, 22.207], [9.104, 8.98, 17.966], [6.634, 1.907, 18.906], [9.005, 4.482, 13.284], [9.268, 3.586, 16.832], [9.73, 9.291, 15.633], [3.93, 3.515, 22.205], [7.931, 0.017, 20.622], [1.282, 8.678, 19.022], [7.887, 1.769, 22.582], [7.932, 7.016, 20.623], [-0.005, 1.881, 17.023], [1.823, 5.247, 19.042], [6.518, 1.768, 21.107], [4.444, 3.751, 17.932], [3.492, 1.394, 17.688], [6.318, 3.064, 16.088], [2.68, 0.018, 20.618], [5.403, 0.018, 20.815], [9.183, 0.016, 22.205], [0.152, 0.017, 20.811], [1.266, 5.269, 21.101], [2.437, 7.11, 18.425], [5.077, 1.766, 22.631], [6.519, 8.767, 21.104], [8.018, 0.145, 18.301], [5.405, 7.016, 20.814], [9.181, 3.517, 22.208], [7.886, 8.77, 22.58], [8.268, 7.179, 18.376], [2.678, 3.518, 20.62], [-0.172, 5.268, 22.629], [5.495, 5.347, 17.508], [-0.042, 2.728, 10.181], [2.536, 8.766, 10.956], [6.215, 0.039, 17.016], [8.912, 0.613, 16.508], [4.211, 6.777, 17.55], [2.751, 6.8, 14.008], [7.611, 6.969, 15.27], [6.297, 9.968, 14.97], [3.955, 6.92, 15.46], [2.351, 4.032, 14.517], [2.312, 9.282, 12.83], [7.514, 4.996, 14.732], [2.085, 0.62, 12.374], [6.754, 6.958, 17.078], [5.587, 3.479, 13.574]]}, "run_times": ["melt and quench of 2 cells with the learned potential PET-MAD, 64 runs (160 atoms): 1,922 to 4,741 s each on 4 vCPUs (AMD EPYC, Intel Xeon).", "r²SCAN relaxation, 128 runs (160 atoms): 96 to 1,049 s each on 16 vCPUs (AMD EPYC, Intel Xeon).", "HSE06 single point, 4 runs (160 atoms): 416 to 700 s each on 16 vCPUs (AMD EPYC, Intel Xeon)."]}